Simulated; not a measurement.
{"formula": "CrFe", "space_group": "P4/nmm", "property": "plasma frequency and Fermi velocity", "method": {"name": "r²SCAN", "program": "The DFT code and BoltzTraP2 26.3.1", "known_error": "In our tests on 28 metals, its plasma frequencies missed the measured ones by 13% in the median and were mostly too high, most of all in the magnets Fe and FeSn, at 1.7 and 2.6 times the measured."}, "notes": ["BoltzTraP2 interpolated the bands from 196 irreducible k-points. The sums over the Fermi surface are at 300 K, without spin–orbit coupling. The plasma frequency is Drude's, unscreened. All electrons are taken to have one mean free path λ, which isn't calculated. Correlations that make electrons heavier are left out.", "These are the figures of the magnetic order that is given, and can change much with that order.", "The remaining notes are on the crystal's structure and ground state.", "r²SCAN puts the magnetic metals Cr, Fe and Co too low in energy beside many of their compounds, so one that has been made can seem unstable, most of all where that element is among its competing phases.", "r²SCAN can give a metal moments that are too large, or that the real one lacks, and can choose the wrong order."], "structure": {"origin_choice": 2, "cell": {"a": 4.078, "c": 5.921}, "sites": [["Cr", "2a", 0.75, 0.25, 0], ["Cr", "2c", 0.25, 0.25, 0.2384], ["Fe", "2b", 0.75, 0.25, 0.5], ["Fe", "2c", 0.25, 0.25, 0.743]], "relaxed_in": "r²SCAN", "starting_structure": "a calculated one from the Alexandria database"}, "values": {"plasma_frequency_eV": 3.67, "rms_fermi_velocity_1e5_m_per_s": 3.25, "resistivity_times_mean_free_path_1e-16_ohm_m2": 12.7, "lowest_plasma_frequency_eV": 2.84, "highest_plasma_frequency_eV": 4.01, "resistivity_times_mean_free_path_along_best_axis_1e-16_ohm_m2": 11.0, "resistivity_times_mean_free_path_along_worst_axis_1e-16_ohm_m2": 18.4, "spin_polarisation_of_current_percent": -17}, "ground_state": {"method": "r²SCAN", "program": "dft", "energy_above_hull_meV_per_atom": 211, "magnetic_order": "ferrimagnetic"}, "notes_on_the_results": {"notes": ["The plasma frequency is 4.01 eV in the ab plane and 2.84 along c, with a root mean square of 3.67.", "The resistivity times λ is 11.0 × 10⁻¹⁶ Ω m² in the ab plane and 18.4 along c, with a harmonic mean of 12.7.", "The mean plasma frequency is 2.36 eV for the majority spin and 2.81 eV for the minority spin, which add in squares. In these sums the two spins have 0.25 and 0.35 states per eV and atom, with root-mean-square velocities of 3.21 and 3.28 × 10⁵ m/s. With one relaxation time, the current's spin polarisation is 17%, in favour of the minority spin.", "The remaining notes are on the crystal's structure and ground state.", "Another structure of this formula, one from Alexandria in space group Cmme, lies 18 meV per atom below the crystal."]}, "run_times": {"this_property": ["r²SCAN single point with band energies, 3 runs (8 atoms, 864 k-points, spin-polarised): from 14 s (bands at 84 k-points) to 23 s (bands at 320 k-points) on 16 vCPUs (Intel Xeon), summing to 57 s.", "BoltzTraP2, band interpolation and Boltzmann transport, 2 runs (8 atoms, 16 bands): 8 s (196 irreducible k-points) and 9 s (84 irreducible k-points) on 4 vCPUs (AMD EPYC).", "Together these used 16 vCPU-minutes."]}}